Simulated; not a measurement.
{"formula": "C8H7NO2", "space_group": "P2_1", "property": "orbital make-up of the electronic states", "method": {"name": "r²SCAN+rVV10, with Löwdin's projections of the states", "program": "our DFT code", "known_error": "In our tests on 61 crystals, our DFT code and VASP agreed within 0.05 eV on a centre and 1 point on a share nine times in ten, but another choice of orbitals often changes a share by 10 to 60% of itself, and typically moves a centre by 0.1 eV, or by 0.3 for an early metal's d and 0.7 for a metal's p."}, "notes": ["Our DFT code projects the states on free atoms' orbitals, made orthogonal by Löwdin's method, and our own script averages over energy, so counts and shares are approximate.", "A shell's centre is the mean energy of the middle 80% of its filled states, over all its element's atoms, and its marks are the means around their 10% and 90% points. Its count includes its share of the bonds, so a formally empty shell has one too.", "Energies are from the valence-band top, and states are counted down to −12 eV. A shell may have gaps between its marks, so its centre is a mean and needn't be a level. Weight in a distant band can pull a mark far out, and the centre too.", "The shares of the highest filled and the lowest empty state are means over any states that are degenerate with them. Those within 0.3 eV can differ, since a flatter band nearby can outweigh that state.", "The rest of the states lies in shells that aren't named, such as most elements' outer s, or in no orbital, as between the atoms.", "The remaining notes are on the crystal's structure and ground state.", "In a crystal of molecules, the gap in r²SCAN+rVV10 was typically 35 to 45% narrower than by G₀W₀ in our tests."], "caution": "Some of these results are doubtful; see the notes after them.", "structure": {"cell": {"a": 3.824, "b": 7.029, "c": 12.23, "beta": 95.45}, "sites": [["C", "2a", 0.0445, 0, 0.1627], ["C", "2a", 0.021, 0.2605, 0.2928], ["C", "2a", 0.1299, 0.6379, 0.6365], ["C", "2a", 0.1116, 0.1907, 0.1918], ["C", "2a", 0.1069, 0.3808, 0.7663], ["C", "2a", 0.1948, 0.4474, 0.6646], ["C", "2a", 0.3609, 0.3231, 0.5897], ["C", "2a", 0.3958, 0.4796, 0.131], ["H", "2a", 0.1192, 0.9489, 0.0845], ["H", "2a", 0.0664, 0.4074, 0.3169], ["H", "2a", 0.2021, 0.6889, 0.558], ["H", "2a", 0.161, 0.2344, 0.7891], ["H", "2a", 0.3245, 0.2354, 0.0451], ["H", "2a", 0.3598, 0.5447, 0.2108], ["H", "2a", 0.4167, 0.3912, 0.5115], ["O", "2a", 0.4505, 0.0623, 0.9389], ["O", "2a", 0.5622, 0.6562, 0.3915], ["N", "2a", 0.2689, 0.3016, 0.1158]], "relaxed_in": "r²SCAN+rVV10", "starting_structure": "a measured one from the Crystallography Open Database"}, "values": {"filled_shells": {"C 2p": {"electrons_per_atom": 2.7, "centre_eV": -5.14, "lower_mark_eV": -9.7, "upper_mark_eV": -1.1}, "H 1s": {"electrons_per_atom": 0.7, "centre_eV": -6.26, "lower_mark_eV": -10.2, "upper_mark_eV": -2.2}, "O 2p": {"electrons_per_atom": 4.6, "centre_eV": -3.5, "lower_mark_eV": -6.9, "upper_mark_eV": -0.5}, "N 2p": {"electrons_per_atom": 3.6, "centre_eV": -6.17, "lower_mark_eV": -11.1, "upper_mark_eV": -1.1}}, "shares_within_0.3_eV_of_the_valence_band_top_percent": {"C 2p": 46, "O 2p": 34, "N 2p": 15, "H 1s": 3, "the rest": 2}, "shares_within_0.3_eV_of_the_conduction_band_bottom_percent": {"C 2p": 74, "O 2p": 22, "the rest": 4}, "shares_of_the_highest_filled_state_percent": {"C 2p": 57, "N 2p": 22, "O 2p": 21, "the rest": 1}, "shares_of_the_lowest_empty_state_percent": {"C 2p": 74, "O 2p": 20, "N 2p": 1, "H 1s": 1, "the rest": 5}}, "ground_state": {"method": "r²SCAN+rVV10", "program": "our DFT code", "energy_above_hull_meV_per_atom": 213, "magnetic_order": "none"}, "notes_on_the_results": {"notes": ["What a shell has below the lowest energy that is counted, as in the 2s bands of N, O and F, is left out, so its count can be short. That limit may run through a band here, so the marks and centres of H 1s and N 2p may depend on it.", "The remaining notes are on the crystal's structure and ground state.", "The crystal's relaxation moved far from the starting structure.", "Its volume ends 8% smaller and its cell's a ends 13% shorter than in the measured structure from which it began. The calculation leaves out thermal and zero-point expansion."]}, "run_times": {"this_property": ["Our DFT code, r²SCAN+rVV10 single point with density of states (36 atoms, 84 k-points, 600-point k-mesh for the density of states): 68 s on 16 vCPUs (AMD EPYC)."]}}